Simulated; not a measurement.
{"material": "Pt(111) on Sc₂Si₂O₇(110) (thortveitite structure)", "family": "metal films on oxides and halides", "design": {"metal": "Pt(111)", "substrate": "Sc2Si2O7(110)"}, "interface": "Pt(111) on Sc₂Si₂O₇(110) (thortveitite structure)", "metal_structure": "fcc", "model": "A clean film on a clean face, at 0 K. It is strained to a common cell with at least six of its atoms to a layer, and never to a smaller one or a multiple of that, even where the two lattices match, so it usually meets the face at many different sites. The work of adhesion is the work to part them, or twice the metal's surface energy if that is less. The contact angle follows from it by the Young–Dupré equation.", "method": "r²SCAN+rVV10 with PAW at 450 eV, in the DFT code. The learned potential PET-MAD searched for the face's reconstruction and the film's placing, and DFT relaxed the lowest that it found, with the ceramic's lower half held and the film's outer layers rigid. There is no dipole correction. Each material's crystal and surface energy, and an insulator's band edges, were calculated once beforehand, and aren't among this design's timed runs.", "check_against_measurements": {"summary": "The work of adhesion was compared with published wetting, mostly read at second hand (Harding 1970, Ogino 1973, Li 1992, Gladkikh 2015, and others). Nearly all is of liquid drops, whose works were divided by 0.78, the median ratio of the liquids' measured tensions to the calculated surface energies. On 46 pairs, changes were 0.73 J/m² off, against 0.84 for predicting none, but changes of substrate alone were no better than predicting none, and Fe, Co and Ni on silica came out about 1 J/m² too low. So the least change is supported only for a change of metal. A single contact angle, fitted to all pairs, does better, at 0.60. Pairs that reacted in the laboratory were left out, though some are allowed here, such as Ti on MgO. The angle was not scored, and the height and the barrier are unchecked. Three pairs that were found later, on Y₂O₃ and BaTiO₃, were missed by 0.4 to 0.6 J/m², and leave those figures nearly as they are. Only 16 of the listed crystals were compared, so the rest are unchecked, as are films of Sb, Bi and compounds.", "properties": {"work of adhesion": {"bar": "missed, with an error in a change of 0.73 J/m² where at most 0.45 was allowed, and 73% of signs right where 80% were needed", "least_change_taken_as_resolved": "0.8 J/m²"}}, "failed": {"a work of adhesion's change between two substrates": "an error in a change of 0.68 J/m², against a bar of 0.45 and 0.60 for predicting no change"}}, "work_of_adhesion_J_per_m2": 0.87, "work_to_part_J_per_m2": 0.87, "work_to_part_before_sides_relax_J_per_m2": 1.15, "work_to_part_by_PET_MAD_J_per_m2": 0.49, "given_back_as_sides_relax_J_per_m2": {"film": 0.03, "ceramic": 0.24}, "contact_angle_degrees": 126, "metal_surface_energy_J_per_m2": 2.1, "ceramic_surface_energy_mean_of_both_faces_J_per_m2": 1.24, "first_layer_above_highest_ceramic_atom_angstrom": 2.13, "first_layer_to_nearest_ceramic_atom": {"Pt–O": {"least_angstrom": 2.15, "mean_angstrom": 2.74, "film_atoms": 11, "film_atoms_near_the_least": 4, "near_means_within_angstrom": 0.35}, "Pt–Sc": {"least_angstrom": 2.8, "mean_angstrom": 3.28, "film_atoms": 11, "film_atoms_near_the_least": 5, "near_means_within_angstrom": 0.35}, "Pt–Si": {"least_angstrom": 3.21, "mean_angstrom": 3.73, "film_atoms": 11, "film_atoms_near_the_least": 4, "near_means_within_angstrom": 0.35}}, "in_the_top_angstrom_of_a_cell_of_the_bare_face": "2 O, 1 Sc and 1 Si", "area_angstrom2": 74.3, "film_principal_strains": [0.0407, -0.0278], "angle_as_laid_between_film_shortest_in_plane_bond_and_face_shortest_repeat_degrees": 31.5, "k_mesh": [6, 2, 1], "electron_barrier_with_HSE06_edges_eV": 2.82, "ceramic_HSE06_gap_on_its_mesh_eV": 6.42, "barrier_range_over_the_middle_atoms_eV": 0.42, "barrier_definition": "The bulk's HSE06 conduction edge, lined up on the electrostatic potential at the slab's middle atoms, less the slab's r²SCAN+rVV10 Fermi level. The range is the span of those atoms' line-ups. That span is between single sites of a thin, relaxed slab, and isn't the mean's error. In 173 test designs the innermost atoms alone moved the mean by at most about 0.25 eV.", "bulk_HSE06_and_r2SCAN_edges_seconds_on_16_CPUs": 15, "crystals": ["Sc₂Si₂O₇ is indexed in C2/m, with a = 6.503 Å, b = 8.477 Å, c = 4.677 Å, β = 102.8°, as DFT relaxed it. It started from the Crystallography Open Database's entry 1528085, which PET-MAD relaxed first."], "structure_relaxed_by_PET_MAD": {"cell_angstrom": [[4.677, 0.0, 0.0], [-2.154, 15.88, 0.0], [0.0, 0.0, 29.225]], "elements": ["O", "O", "O", "O", "O", "O", "Sc", "Sc", "Sc", "Si", "Si", "Si", "O", "O", "O", "O", "O", "O", "O", "O", "O", "Si", "Si", "Si", "Sc", "Sc", "Sc", "O", "O", "O", "O", "O", "O", "O", "O", "O", "O", "O", "O", "Sc", "Sc", "Sc", "Si", "Si", "Si", "O", "O", "O", "O", "O", "O", "O", "O", "O", "Si", "Si", "Si", "Sc", "Sc", "Sc", "O", "O", "O", "O", "O", "O", "Pt", "Pt", "Pt", "Pt", "Pt", "Pt", "Pt", "Pt", "Pt", "Pt", "Pt", "Pt", "Pt", "Pt", "Pt", "Pt", "Pt", "Pt", "Pt", "Pt", "Pt", "Pt", "Pt", "Pt", "Pt", "Pt", "Pt", "Pt", "Pt", "Pt", "Pt", "Pt", "Pt", "Pt", "Pt", "Pt", "Pt", "Pt", "Pt", "Pt", "Pt", "Pt", "Pt", "Pt"], "positions_angstrom": [[1.782, 2.841, 5.71], [1.063, 8.134, 5.71], [0.345, 13.427, 5.71], [0.089, 0.569, 5.5], [-0.63, 5.862, 5.5], [-1.348, 11.156, 5.5], [2.635, 4.608, 6.15], [1.917, 9.902, 6.15], [1.199, 15.195, 6.15], [1.006, 1.584, 6.372], [0.288, 6.877, 6.372], [-0.43, 12.171, 6.372], [2.092, 0.571, 7.137], [1.374, 5.864, 7.137], [0.656, 11.158, 7.137], [0.073, 2.179, 7.575], [-0.645, 7.473, 7.575], [-1.364, 12.766, 7.575], [3.24, 4.307, 8.031], [2.522, 9.6, 8.031], [1.804, 14.894, 8.031], [4.132, 3.122, 8.72], [3.414, 8.415, 8.72], [2.696, 13.709, 8.72], [2.526, 0.227, 9.165], [1.808, 5.521, 9.165], [1.09, 10.814, 9.165], [0.653, 3.803, 9.593], [-0.065, 9.096, 9.593], [-0.783, 14.39, 9.593], [3.183, 2.132, 9.595], [2.465, 7.425, 9.595], [1.747, 12.718, 9.595], [1.153, 0.954, 10.533], [0.406, 6.296, 10.665], [-0.281, 11.56, 10.644], [2.916, 4.636, 10.719], [2.202, 9.94, 10.762], [1.475, 15.242, 10.781], [1.767, 2.89, 11.061], [1.065, 8.214, 11.121], [0.356, 13.501, 11.109], [-0.525, 5.288, 11.551], [-1.206, 10.577, 11.561], [-1.9, 15.889, 11.512], [0.393, 4.153, 12.266], [-0.336, 9.425, 12.324], [-1.044, 14.73, 12.283], [4.439, 1.14, 12.556], [3.457, 6.196, 12.697], [2.868, 11.562, 12.688], [2.327, 2.653, 13.033], [1.562, 7.95, 13.171], [0.918, 13.233, 13.145], [3.431, 1.648, 13.713], [2.555, 6.846, 13.864], [1.97, 12.201, 13.86], [1.086, 3.81, 14.168], [0.306, 9.144, 14.316], [-0.297, 14.503, 14.225], [4.283, 2.617, 14.676], [3.6, 7.667, 14.803], [2.993, 13.089, 14.762], [2.691, 0.377, 14.331], [1.671, 5.698, 14.593], [1.18, 11.003, 14.628], [5.934, 17.183, 17.048], [3.563, 15.775, 16.974], [5.99, 20.078, 16.983], [3.649, 18.642, 16.996], [1.376, 23.076, 16.89], [3.695, 21.538, 16.85], [1.364, 25.902, 16.934], [3.709, 24.488, 16.915], [1.37, 28.815, 16.842], [3.693, 27.318, 16.83], [3.723, 30.274, 16.904], [2.84, 17.218, 19.273], [5.155, 15.744, 19.257], [2.915, 20.187, 19.205], [5.199, 18.694, 19.254], [2.919, 23.016, 19.183], [5.268, 21.62, 19.162], [2.926, 25.894, 19.23], [5.261, 24.457, 19.238], [2.917, 28.719, 19.086], [0.574, 27.329, 19.196], [0.629, 30.172, 19.228], [4.425, 17.229, 21.459], [2.07, 15.785, 21.459], [4.459, 20.116, 21.459], [2.104, 18.672, 21.459], [4.492, 23.003, 21.459], [2.137, 21.56, 21.459], [4.526, 25.891, 21.459], [2.17, 24.447, 21.459], [4.559, 28.778, 21.459], [2.204, 27.334, 21.459], [2.237, 30.222, 21.459], [5.984, 17.229, 23.725], [3.629, 15.785, 23.725], [6.018, 20.116, 23.725], [3.662, 18.672, 23.725], [1.374, 23.003, 23.725], [3.696, 21.56, 23.725], [1.408, 25.891, 23.725], [3.729, 24.447, 23.725], [1.441, 28.778, 23.725], [3.763, 27.334, 23.725], [3.796, 30.222, 23.725]]}, "structure_relaxed_by_DFT": {"cell_angstrom": [[4.677, 0.0, 0.0], [-2.154, 15.88, 0.0], [0.0, 0.0, 29.225]], "elements": ["O", "O", "O", "O", "O", "O", "Sc", "Sc", "Sc", "Si", "Si", "Si", "O", "O", "O", "O", "O", "O", "O", "O", "O", "Si", "Si", "Si", "Sc", "Sc", "Sc", "O", "O", "O", "O", "O", "O", "O", "O", "O", "O", "O", "O", "Sc", "Sc", "Sc", "Si", "Si", "Si", "O", "O", "O", "O", "O", "O", "O", "O", "O", "Si", "Si", "Si", "Sc", "Sc", "Sc", "O", "O", "O", "O", "O", "O", "Pt", "Pt", "Pt", "Pt", "Pt", "Pt", "Pt", "Pt", "Pt", "Pt", "Pt", "Pt", "Pt", "Pt", "Pt", "Pt", "Pt", "Pt", "Pt", "Pt", "Pt", "Pt", "Pt", "Pt", "Pt", "Pt", "Pt", "Pt", "Pt", "Pt", "Pt", "Pt", "Pt", "Pt", "Pt", "Pt", "Pt", "Pt", "Pt", "Pt", "Pt", "Pt", "Pt", "Pt"], "positions_angstrom": [[1.782, 2.841, 5.71], [1.063, 8.134, 5.71], [0.345, 13.427, 5.71], [0.089, 0.569, 5.5], [-0.63, 5.862, 5.5], [-1.348, 11.156, 5.5], [2.635, 4.608, 6.15], [1.917, 9.902, 6.15], [1.199, 15.195, 6.15], [1.006, 1.584, 6.372], [0.288, 6.877, 6.372], [-0.43, 12.171, 6.372], [2.092, 0.571, 7.137], [1.374, 5.864, 7.137], [0.656, 11.158, 7.137], [0.073, 2.179, 7.575], [-0.645, 7.473, 7.575], [-1.364, 12.766, 7.575], [3.24, 4.307, 8.031], [2.522, 9.6, 8.031], [1.804, 14.894, 8.031], [4.132, 3.122, 8.72], [3.414, 8.415, 8.72], [2.696, 13.709, 8.72], [2.526, 0.227, 9.165], [1.808, 5.521, 9.165], [1.09, 10.814, 9.165], [0.653, 3.803, 9.593], [-0.065, 9.096, 9.593], [-0.783, 14.39, 9.593], [3.183, 2.132, 9.595], [2.465, 7.425, 9.595], [1.747, 12.718, 9.595], [1.148, 0.958, 10.52], [0.412, 6.292, 10.625], [-0.278, 11.562, 10.62], [2.915, 4.628, 10.702], [2.199, 9.934, 10.738], [1.471, 15.245, 10.771], [1.76, 2.891, 11.056], [1.061, 8.212, 11.116], [0.349, 13.503, 11.115], [-0.529, 5.301, 11.522], [-1.218, 10.587, 11.534], [-1.912, 15.902, 11.506], [0.379, 4.174, 12.26], [-0.355, 9.441, 12.309], [-1.051, 14.755, 12.285], [4.425, 1.174, 12.53], [3.444, 6.276, 12.603], [2.837, 11.614, 12.612], [2.286, 2.639, 13.022], [1.554, 7.99, 13.163], [0.911, 13.276, 13.146], [3.419, 1.665, 13.695], [2.557, 6.868, 13.81], [1.959, 12.212, 13.818], [1.074, 3.826, 14.16], [0.271, 9.165, 14.298], [-0.324, 14.529, 14.234], [4.245, 2.657, 14.656], [3.621, 7.634, 14.762], [3.021, 13.042, 14.724], [2.723, 0.388, 14.344], [1.688, 5.703, 14.516], [1.157, 11.018, 14.561], [5.899, 17.125, 16.985], [3.508, 15.714, 16.925], [5.963, 20.053, 16.945], [3.633, 18.614, 16.942], [1.339, 23.039, 16.868], [3.649, 21.489, 16.82], [1.34, 25.853, 16.895], [3.685, 24.446, 16.88], [1.301, 28.734, 16.824], [3.664, 27.236, 16.824], [3.658, 30.2, 16.878], [2.85, 17.223, 19.193], [5.148, 15.752, 19.196], [2.922, 20.173, 19.143], [5.223, 18.681, 19.191], [2.921, 23.007, 19.141], [5.259, 21.612, 19.113], [2.946, 25.895, 19.171], [5.271, 24.452, 19.181], [2.933, 28.732, 19.078], [0.599, 27.34, 19.14], [0.625, 30.184, 19.166], [4.452, 17.249, 21.382], [2.097, 15.806, 21.382], [4.486, 20.137, 21.382], [2.131, 18.693, 21.382], [4.519, 23.024, 21.382], [2.164, 21.58, 21.382], [4.553, 25.911, 21.382], [2.198, 24.468, 21.382], [4.586, 28.798, 21.382], [2.231, 27.355, 21.382], [2.264, 30.242, 21.382], [6.011, 17.249, 23.648], [3.656, 15.806, 23.648], [6.045, 20.137, 23.648], [3.69, 18.693, 23.648], [1.401, 23.024, 23.648], [3.723, 21.58, 23.648], [1.435, 25.911, 23.648], [3.756, 24.468, 23.648], [1.468, 28.798, 23.648], [3.79, 27.355, 23.648], [3.823, 30.242, 23.648]]}, "run_times": ["search of a film's placings with PET-MAD (110 atoms): 75 s on 16 vCPUs (Intel Xeon).", "r²SCAN+rVV10 relaxation of a slab, 5 runs (44 to 110 atoms): 94 to 371 s each on 16 vCPUs (AMD EPYC, Intel Xeon).", "r²SCAN+rVV10 levels of a slab (110 atoms): 95 s on 16 vCPUs (AMD EPYC)."]}